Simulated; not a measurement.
{"formula": "NaAgMnBr6", "space_group": "P312", "property": "electric field gradients and quadrupole couplings", "method": {"name": "r²SCAN+U+rVV10 (U = 1.7 eV on Mn)", "program": "dft", "known_error": "In our tests on 74 crystals, none a known magnet or with a U, 83 quadrupole couplings lay typically 10% from the measured ones, but small ones can be far off, and in four salts with nearly degenerate d orbitals Fe's Mössbauer splittings were mostly 1.6 to 3 times too large."}, "notes": ["The gradients are for atoms at rest. Vzz is the tensor's principal value of largest size. A coupling is the size of eQVzz/h, for the isotope's tabulated quadrupole moment Q (Stone, IAEA, INDC(NDS)-0833, 2021).", "The gradients are those of the magnetic state, whose order, uneven filling of the orbitals or slight distortion can give a site a gradient or an asymmetry that the structure's symmetry forbids. Where it makes a site's atoms differ, the largest is given. An NQR line leaves out the hyperfine field of that order, which would split it.", "The remaining notes are on the crystal's structure and ground state.", "r²SCAN+U+rVV10 can choose the wrong magnetic order, or give one to a crystal that really has none."], "caution": "Some of these results are doubtful; see the notes after them.", "structure": {"cell": {"a": 6.75, "c": 6.4}, "sites": [["Na", "1a", 0, 0, 0], ["Ag", "1d", "1/3", "2/3", 0.5], ["Mn", "1f", "2/3", "1/3", 0.5], ["Br", "6l", 0.3614, 0.0042, 0.7386]], "relaxed_in": "r²SCAN+U+rVV10 (U = 1.7 eV on Mn)", "starting_structure": "a calculated one from the Alexandria database"}, "values": {"sites": {"Na": {"Vzz_1e21_V_per_m2": -0.111, "asymmetry": 0.0, "isotope": "23Na", "quadrupole_coupling_size_MHz": 0.278, "highest_NQR_line_MHz": 0.139}, "Ag": {"Vzz_1e21_V_per_m2": 0.53, "asymmetry": 0.0}, "Mn": {"Vzz_1e21_V_per_m2": 0.23, "asymmetry": 0.0, "isotope": "55Mn", "quadrupole_coupling_size_MHz": 1.81, "highest_NQR_line_MHz": 0.542}, "Br": {"Vzz_1e21_V_per_m2": 29.4, "asymmetry": 0.92, "Vzz_axis": "at 67° to its shortest bond (to Mn)", "isotope": "79Br", "quadrupole_coupling_size_MHz": 220, "highest_NQR_line_MHz": 124}}}, "ground_state": {"method": "r²SCAN+U+rVV10", "program": "dft", "energy_above_hull_meV_per_atom": 80, "magnetic_order": "antiferromagnetic"}, "notes_on_the_results": {"notes": ["By Löwdin's projections, Br's p orbital along the axis of Vzz holds 1.66 electrons, and the two across it 1.91 each on average. These counts move charge from anions to cations, so they compare only between sites with like neighbours, and to about 0.03 electron. In our tests such counts followed large changes of a gradient, but not always those of about 10%.", "Where the asymmetry is near 1, Vzz's sign and axis say little.", "The remaining notes are on the crystal's structure and ground state.", "The electrons with a U may settle in several states, and this is the lowest that a search found in this cell.", "The crystal has moments on Ag, which has no U, and in our tests on such compounds so narrow a gap in r²SCAN+U+rVV10 was typically a seventh of HSE06's."]}, "run_times": {"this_property": ["r²SCAN+U+rVV10 single point with electric field gradients (18 atoms, 256 k-points, spin-polarised): 2.0 min on 16 vCPUs (Intel Xeon).", "r²SCAN+U+rVV10 single point (18 atoms, 256 k-points, spin-polarised): 71 s on 16 vCPUs (Intel Xeon).", "Together these used 50 vCPU-minutes."]}}